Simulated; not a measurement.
{"formula": "RhCu3Al6", "space_group": "Pnnm", "property": "orbital make-up of the electronic states", "method": {"name": "r²SCAN, with Löwdin's projections of the states", "program": "our DFT code", "known_error": "In our tests on 61 crystals, our DFT code and VASP agreed within 0.05 eV on a centre and 1 point on a share nine times in ten, but another choice of orbitals often changes a share by 10 to 60% of itself, and typically moves a centre by 0.1 eV, or by 0.3 for an early metal's d and 0.7 for a metal's p."}, "notes": ["Our DFT code projects the states on free atoms' orbitals, made orthogonal by Löwdin's method, and our own script averages over energy, so counts and shares are approximate.", "A shell's centre is the mean energy of the middle 80% of its filled states, over all its element's atoms, and its marks are the means around their 10% and 90% points. Its count includes its share of the bonds, so a formally empty shell has one too.", "Energies are from the Fermi level, and states are counted down to −12 eV, or −17 for Al 3p. A shell may have gaps between its marks, so its centre is a mean and needn't be a level. Weight in a distant band can pull a mark far out, and the centre too.", "Densities of states are of both spins, and are converged to about 5%, except beside narrow peaks and in dips. Those at the Fermi level are averaged over about 0.1 eV, so beside a steep edge they take in its tail.", "The rest of the states lies in shells that aren't named, such as most elements' outer s, or in no orbital, as between the atoms. Most metals' empty p shells aren't projected on, so their neighbours' counts and shares take in part of that weight."], "values": {"filled_shells": {"Rh 4d": {"electrons_per_atom": 8.6, "centre_eV": -3.62, "lower_mark_eV": -5.5, "upper_mark_eV": -1.7}, "Cu 3d": {"electrons_per_atom": 9.7, "centre_eV": -4.06, "lower_mark_eV": -5.2, "upper_mark_eV": -3.0}, "Al 3p": {"electrons_per_atom": 2.3, "centre_eV": -4.12, "lower_mark_eV": -8.2, "upper_mark_eV": -0.9}}, "states_at_the_fermi_level_per_eV_per_atom": 0.22, "mean_states_per_eV_per_atom_in_ranges_from_the_fermi_level": {"−1.5 to 0 eV": 0.3, "−0.3 to 0 eV": 0.22, "0 to 0.3 eV": 0.24, "0 to 1.5 eV": 0.23}, "shares_at_the_fermi_level_percent": {"Al 3p": 57, "Rh 4d": 10, "Cu 3d": 9, "the rest": 24}, "states_at_the_fermi_level_per_eV_per_atom_of_its_element": {"Rh 4d": 0.23, "Cu 3d": 0.065, "Al 3p": 0.21}}, "structure": {"cell": {"a": 7.13, "b": 9.968, "c": 4.128}, "sites": [["Rh", "2a", 0, 0, 0], ["Cu", "2c", 0, 0.5, 0], ["Cu", "4g", 0.3357, 0.1402, 0], ["Al", "4g", 0.0021, 0.2526, 0], ["Al", "4g", 0.3177, 0.8877, 0], ["Al", "4g", 0.3441, 0.585, 0]], "relaxed_in": "r²SCAN", "starting_structure": "a calculated one from the Alexandria database"}, "ground_state": {"method": "r²SCAN", "program": "our DFT code", "energy_above_hull_meV_per_atom": 83, "magnetic_order": "none"}, "notes_on_the_results": {"notes": ["Within 1.5 eV of the Fermi level the density of states, per eV and atom and averaged over about 0.1 eV, is highest (0.44) at the lower end of that range. Within 1.5 eV of the Fermi level it is lowest (0.21) at +0.70 eV.", "The remaining notes are on the crystal's structure and ground state.", "The crystal lies 83 meV per atom above another structure of this formula, one built by analogy with a form of CoCu₃Al₆, in space group P3m1."]}, "run_times": {"this_property": ["Our DFT code, r²SCAN single point with density of states (20 atoms, 180 k-points, 1,008-point k-mesh for the density of states): 92 s on 16 vCPUs (Intel Xeon)."]}}